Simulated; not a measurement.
{"formula": "Sc6CoAg2", "space_group": "Amm2", "property": "electric field gradients and quadrupole couplings", "method": {"name": "r²SCAN", "program": "dft", "known_error": "In our tests on 74 crystals, none a known magnet or with a U, 83 quadrupole couplings lay typically 10% from the measured ones, but small ones can be far off, and in four salts with nearly degenerate d orbitals Fe's Mössbauer splittings were mostly 1.6 to 3 times too large."}, "notes": ["The gradients are for atoms at rest. Vzz is the tensor's principal value of largest size. A coupling is the size of eQVzz/h, for the isotope's tabulated quadrupole moment Q (Stone, IAEA, INDC(NDS)-0833, 2021). A site's number counts its element's sites in the structure's order.", "The gradients are those of the magnetic state, whose order, uneven filling of the orbitals or slight distortion can give a site a gradient or an asymmetry that the structure's symmetry forbids. Where it makes a site's atoms differ, the largest is given. An NQR line leaves out the hyperfine field of that order, which would split it.", "The remaining notes are on the crystal's structure and ground state.", "r²SCAN puts the magnetic metals Cr, Fe and Co too low in energy beside many of their compounds, so one that has been made can seem unstable, most of all where that element is among its competing phases.", "r²SCAN can give a metal moments that are too large, or that the real one lacks, and can choose the wrong order."], "caution": "Some of these results are doubtful; see the notes after them.", "values": {"sites": {"Sc1": {"Vzz_1e21_V_per_m2": -1.52, "asymmetry": 0.24, "Vzz_axis": "along c (towards a neighbouring Co)", "isotope": "45Sc", "quadrupole_coupling_size_MHz": 8.1, "highest_NQR_line_MHz": 1.73}, "Sc2": {"Vzz_1e21_V_per_m2": -0.75, "asymmetry": 0.5, "Vzz_axis": "along c", "isotope": "45Sc", "quadrupole_coupling_size_MHz": 3.98, "highest_NQR_line_MHz": 0.831}, "Sc3": {"Vzz_1e21_V_per_m2": -1.56, "asymmetry": 0.08, "Vzz_axis": "along a", "isotope": "45Sc", "quadrupole_coupling_size_MHz": 8.29, "highest_NQR_line_MHz": 1.77}, "Sc4": {"Vzz_1e21_V_per_m2": 1.82, "asymmetry": 0.69, "Vzz_axis": "along c", "isotope": "45Sc", "quadrupole_coupling_size_MHz": 9.68, "highest_NQR_line_MHz": 1.97}, "Co": {"Vzz_1e21_V_per_m2": 6.69, "asymmetry": 0.28, "isotope": "59Co", "quadrupole_coupling_size_MHz": 68.0, "highest_NQR_line_MHz": 14.4}, "Ag": {"Vzz_1e21_V_per_m2": -11.2, "asymmetry": 0.28}}}, "structure": {"cell": {"a": 3.424, "b": 14.384, "c": 7.647}, "sites": [["Sc", "2a", 0, 0, 0], ["Sc", "2b", 0.5, 0, 0.3746], ["Sc", "4d", 0, 0.1947, 0.383], ["Sc", "4e", 0.5, 0.1237, 0.7139], ["Co", "2a", 0, 0, 0.6384], ["Ag", "4e", 0.5, 0.1671, 0.0862]], "relaxed_in": "r²SCAN", "starting_structure": "a calculated one from the Alexandria database"}, "ground_state": {"method": "r²SCAN", "program": "dft", "energy_above_hull_meV_per_atom": 63, "magnetic_order": "ferrimagnetic"}, "notes_on_the_results": {"notes": ["At Co and Ag, a coarser mesh of k-points may change the gradient by up to a quarter, or by 0.04 × 10²¹ V/m² where it is small."]}, "run_times": {"this_property": ["r²SCAN single point with electric field gradients, 2 runs (9 atoms, spin-polarised): 3.1 min (2,176 k-points) and 3.5 min (1,008 k-points) on 16 vCPUs."]}}